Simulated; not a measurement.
{"formula": "La2AuIn", "space_group": "P4/mmm", "property": "Bader charges", "method": {"name": "r²SCAN, with Bader's analysis of the density", "program": "our DFT code", "known_error": "In our tests on over 100 crystals, our DFT code's and VASP's mean charges of an element differed by 0.01 e in the median, and by about 0.3 e at most, in perchlorates, where our DFT code's match a calculation with all the electrons."}, "notes": ["A Bader charge is not an oxidation state: in a salt it's usually smaller, and in an alloy it also counts how the atoms share the space.", "Our own script averages the atoms' charges, and gives any maximum of the density on a bond between two like atoms of a non-metal or metalloid to those atoms.", "Electrons between the atoms, as in an electride, count as an atom's unless the density has a maximum there.", "The values leave out spin–orbit coupling."], "values": {"mean_charges_e": {"La": 1.34, "Au": -1.5, "In": -1.18}, "mean_basin_volumes_Å3": {"La": 24.5, "Au": 31.3, "In": 35.1}}, "structure": {"cell": {"a": 3.776, "c": 8.093}, "sites": [["La", "2g", 0, 0, 0.232], ["Au", "1c", 0.5, 0.5, 0], ["In", "1d", 0.5, 0.5, 0.5]], "relaxed_in": "r²SCAN", "starting_structure": "a calculated one from the Alexandria database"}, "ground_state": {"method": "r²SCAN", "program": "our DFT code", "energy_above_hull_meV_per_atom": 46, "magnetic_order": "none"}, "run_times": {"this_property": ["Our DFT code, r²SCAN single point with Bader charges (4 atoms, 1,960 k-points): 24 s on 4 vCPUs (AMD EPYC)."]}}